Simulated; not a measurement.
{"material": "amorphous SiO₂/largely crystalline HfO₂ with an oxide layer of 75% Eu and 25% Pr", "family": "dipole layers between amorphous silica and largely crystalline hafnia", "design": {"dopant": "Eu", "codopant": "Pr", "share": 25}, "added_cations_1e14_per_cm2": {"Eu": 5.44, "Pr": 1.81}, "method": "Learned potentials made this structure. NEP89 quenched the two films, and PET-MAD relaxed them, and then, with every mass set to 25 u, melted the middle of the stack at 5000 K, held it at 3200 K for 4.5 ps, cooled it to 1400 K in 9 ps and then to 100 K, and relaxed it. r²SCAN in VASP at 420 eV (PAW, Γ point, dipole correction) then relaxed it for up to 12 steps, towards 0.12 eV/Å. Atoms tagged 0 stayed where the potentials put them, and those tagged 2 moved as one body. A threshold shift is the vacuum step of a blank, which is the same stack with a layer of HfO₂, less this stack's. The learned potential is poor for open 4f shells, so it melted Y in place of Eu, and only the DFT relaxation tells the two apart. There Eu is trivalent, with its 4f electrons held in the core, so their levels are left out of the gap. The learned potential is poor for open 4f shells, so it melted La in place of Pr, and only the DFT relaxation tells the two apart. There Pr is trivalent, with its 4f electrons held in the core, so their levels are left out of the gap. Our DFT code has no PAW file of Eu, Gd or Yb with 4f in the core, so VASP calculated these cells. The undoped ones are our DFT code's.", "check_against_measurements": "This method missed its check: for six elements, differences between mean shifts were 0.32 V off, where 0.25 was allowed and predicting no change gives 0.44. That supports a large change's direction, and not its size. The other quantities are unchecked. No measured shift was compared for Eu. No measured shift was compared for Pr.", "limits": "There is no silicon channel, gate metal or fixed charge, and the layer was put at the interface by hand. The potentials have no explicit long-range electrostatics. PET-MAD's energies favour large dipoles more than r²SCAN's do, so it probably exaggerates differences between layers. The slab's free faces can set its gap. The melt's height is fixed by an assumed volume for each oxide, which the added thickness mostly repeats.", "note": "This is one small glass. Its step scatters from glass to glass by 0.6 to 1.2 V, depending on the layer, so only the mean of many is a prediction. A state's shares are of its weight inside VASP's PAW spheres, and another division would give other shares.", "caution": "Some of these results are doubtful; see the notes after them.", "zero_of_the_shifts": "The blank only adds HfO₂ to HfO₂, which should shift nothing, yet its vacuum step lies 0.26 ± 0.05 V from that of the stack with no layer, for an unknown cause. So the zero of these shifts is unsure by about that much, and those from the blank were mostly more negative than the measured ones.", "threshold_shift_of_all_cells_V": {"mean": -0.383, "standard_error": 0.066, "cells": 128, "mean_from_the_stack_with_no_layer": -0.118}, "r2SCAN": {"vacuum_step_hafnia_less_silica_eV": -1.373, "slab_gap_eV": 4.278, "highest_filled_state_shares": {"O": 0.91, "Si": 0.01, "Hf": 0.0, "Eu": 0.08, "Pr": 0.0}, "lowest_empty_state_shares": {"O": 0.14, "Si": 0.0, "Hf": 0.85, "Eu": 0.01, "Pr": 0.0}, "threshold_shift_V": -0.449, "largest_force_left_eV_per_angstrom": 0.09, "dopants": {"Eu": {"effective_coordination_number": 5.42, "oxygen_bond_angstrom": 2.288, "share_of_its_oxygens_on_Si": 0.71, "share_of_its_oxygens_on_Hf": 0.39}, "Pr": {"effective_coordination_number": 6.22, "oxygen_bond_angstrom": 2.475, "share_of_its_oxygens_on_Si": 0.69, "share_of_its_oxygens_on_Hf": 0.46}}, "Si_O_Si_bridges": 37, "oxygens_on_one_Si": 22, "O_O_bonds": 0}, "structure_from_the_learned_potentials": {"cell_angstrom": [10.5, 10.5, 29.0], "elements": "O O Si O O O O O O Si Si Si Si O O Si O Si O O O Si Si O O Si O O Si O O O O Si O Si Si O O Si O O O O O O O O Si O O O Si O O O O Si Si Si Si O Si Si O O O O O Si O O Hf O O Hf O Hf Hf O O O Hf Hf O O Hf O Hf O Hf O O O Hf O Hf O O O O O Hf O O O O O O O O O O O O O O O O Hf O O Hf Hf O O O Hf O O Hf Hf O O O Hf O O Hf Hf O Hf Hf Hf O Eu O Pr O Eu O O Pr Eu O O O O Eu Eu O Eu O O", "tags": "11001001010010001110111011101010100111100110100101100101011000010011101021212121212121112222221211111221222211121111211111121122221122221221212211111111111111111111", "positions_angstrom": [[5.56, 4.103, 12.815], [4.596, 8.769, 9.777], [0.344, 5.976, 6.044], [9.718, 9.804, 5.232], [6.599, 2.728, 9.976], [4.152, 6.838, 7.731], [7.251, 0.693, 5.117], [10.106, 2.401, 13.998], [0.529, 8.757, 7.351], [6.831, 1.252, 10.595], [0.458, 9.596, 8.723], [3.5, 6.407, 6.304], [6.576, 4.709, 13.958], [6.832, 5.11, 6.594], [0.654, 3.058, 7.775], [5.507, 4.121, 6.462], [7.139, 0.09, 9.515], [1.877, 9.423, 11.205], [10.19, 7.288, 11.528], [6.113, 8.684, 7.736], [1.768, 2.155, 10.098], [6.156, 4.12, 9.256], [9.709, 8.846, 11.226], [4.323, 5.068, 5.847], [2.35, 8.123, 12.011], [2.053, 2.886, 11.517], [0.821, 3.988, 11.79], [5.189, 3.599, 7.97], [0.465, 2.106, 9.121], [5.562, 2.706, 5.59], [8.045, 4.972, 13.242], [8.28, 10.356, 7.32], [7.797, 1.414, 11.881], [6.818, 10.139, 8.003], [4.544, 0.043, 5.2], [9.547, 1.436, 15.183], [4.554, 4.738, 11.716], [5.545, 0.516, 11.314], [9.636, 9.166, 9.621], [5.759, 1.071, 5.754], [3.595, 9.379, 7.351], [4.98, 8.913, 12.547], [7.487, 5.098, 8.943], [9.48, 6.137, 6.973], [3.364, 3.786, 11.186], [8.721, 3.647, 7.324], [3.735, 7.748, 5.342], [1.683, 9.016, 9.631], [0.486, 8.895, 5.717], [9.697, 2.426, 10.04], [8.458, 9.017, 12.201], [1.92, 6.02, 6.521], [4.563, 8.34, 8.155], [7.07, 6.976, 16.6], [1.916, 9.595, 5.272], [5.371, 5.035, 10.339], [0.292, 7.362, 5.147], [4.577, 9.683, 11.171], [6.28, 7.475, 15.316], [8.717, 0.44, 5.848], [3.476, 9.358, 5.722], [0.119, 4.393, 5.565], [10.071, 3.192, 6.559], [1.342, 5.799, 15.303], [9.642, 1.796, 5.847], [0.574, 0.648, 8.347], [3.13, 10.419, 11.266], [9.364, 2.317, 16.555], [5.592, 0.585, 14.956], [8.234, 5.179, 7.461], [0.42, 9.876, 11.754], [5.866, 0.78, 7.35], [6.647, 5.813, 22.357], [10.175, 5.533, 20.278], [4.898, 6.927, 22.066], [6.897, 6.645, 18.513], [6.646, 4.44, 23.829], [4.73, 4.352, 19.693], [1.4, 3.15, 23.457], [6.342, 8.367, 19.398], [3.149, 4.441, 23.828], [6.627, 0.284, 20.261], [8.399, 8.4, 23.453], [3.169, 1.748, 18.362], [1.401, 9.655, 21.87], [1.807, 10.467, 17.917], [8.587, 4.272, 19.836], [1.284, 2.555, 18.224], [3.147, 5.813, 22.354], [3.148, 9.69, 23.829], [10.148, 0.567, 22.353], [10.148, 4.443, 23.83], [3.149, 2.0, 23.883], [6.649, 7.25, 23.882], [1.583, 9.533, 19.689], [1.4, 4.404, 21.873], [10.062, 6.666, 17.65], [1.174, 5.435, 18.168], [6.692, 5.267, 20.164], [3.084, 3.117, 19.927], [3.326, 8.429, 19.578], [8.397, 4.405, 21.874], [8.399, 3.149, 23.456], [0.97, 8.125, 18.328], [10.148, 2.002, 23.881], [3.148, 7.249, 23.879], [4.898, 1.678, 22.066], [10.148, 7.252, 23.881], [8.162, 0.747, 14.866], [4.964, 2.891, 18.322], [4.899, 8.267, 15.647], [8.397, 9.654, 21.869], [7.29, 8.355, 14.446], [0.343, 0.475, 15.543], [5.842, 6.177, 14.388], [3.136, 0.439, 20.15], [8.398, 6.929, 22.065], [3.085, 5.579, 20.168], [8.517, 0.163, 18.053], [4.217, 10.308, 15.967], [8.508, 5.373, 18.144], [4.978, 5.843, 18.29], [9.81, 1.71, 18.462], [6.648, 0.564, 22.356], [10.194, 0.058, 20.051], [3.271, 1.586, 16.285], [10.148, 9.693, 23.822], [1.4, 8.4, 23.453], [4.898, 9.651, 21.872], [1.4, 1.681, 22.066], [8.238, 9.588, 19.633], [1.316, 4.149, 19.73], [4.899, 4.402, 21.871], [6.649, 2.0, 23.882], [6.649, 9.691, 23.828], [4.899, 8.397, 23.455], [10.29, 5.686, 15.808], [8.398, 1.68, 22.065], [3.148, 0.564, 22.357], [1.074, 9.268, 16.352], [1.398, 6.93, 22.064], [4.924, 9.728, 19.751], [10.147, 5.815, 22.357], [4.899, 3.149, 23.455], [6.668, 3.75, 15.228], [1.796, 2.391, 14.832], [9.978, 8.161, 16.115], [6.804, 2.092, 16.704], [1.207, 6.461, 13.787], [2.942, 6.742, 18.221], [2.605, 9.463, 15.043], [8.035, 2.681, 18.784], [9.207, 7.112, 13.881], [6.922, 10.259, 13.318], [2.29, 2.043, 12.839], [3.744, 5.99, 12.325], [8.734, 7.798, 18.865], [2.161, 7.032, 16.081], [1.542, 6.097, 11.676], [9.226, 3.109, 12.077], [4.716, 0.088, 17.928], [3.557, 7.656, 13.802], [2.161, 4.443, 15.256], [10.161, 2.968, 20.078]]}, "structure_after_r2SCAN": {"cell_angstrom": [10.5, 10.5, 29.0], "elements": "O O Si O O O O O O Si Si Si Si O O Si O Si O O O Si Si O O Si O O Si O O O O Si O Si Si O O Si O O O O O O O O Si O O O Si O O O O Si Si Si Si O Si Si O O O O O Si O O Hf O O Hf O Hf Hf O O O Hf Hf O O Hf O Hf O Hf O O O Hf O Hf O O O O O Hf O O O O O O O O O O O O O O O O Hf O O Hf Hf O O O Hf O O Hf Hf O O O Hf O O Hf Hf O Hf Hf Hf O Eu O Pr O Eu O O Pr Eu O O O O Eu Eu O Eu O O", "tags": "11001001010010001110111011101010100111100110100101100101011000010011101021212121212121112222221211111221222211121111211111121122221122221221212211111111111111111111", "positions_angstrom": [[5.53, 3.941, 12.706], [4.562, 8.742, 9.761], [0.344, 5.976, 6.044], [9.718, 9.804, 5.232], [6.604, 2.705, 9.957], [4.152, 6.838, 7.731], [7.251, 0.693, 5.117], [10.159, 2.17, 13.882], [0.529, 8.757, 7.351], [6.787, 1.223, 10.574], [0.458, 9.596, 8.723], [3.5, 6.407, 6.304], [6.516, 4.549, 13.87], [6.832, 5.11, 6.594], [0.654, 3.058, 7.775], [5.507, 4.121, 6.462], [7.123, 0.054, 9.516], [1.848, 9.332, 11.204], [10.164, 7.162, 11.349], [6.113, 8.684, 7.736], [1.736, 2.041, 10.092], [6.184, 4.101, 9.232], [9.689, 8.728, 11.145], [4.323, 5.068, 5.847], [2.333, 8.01, 11.95], [2.101, 2.787, 11.479], [0.868, 3.87, 11.759], [5.189, 3.599, 7.97], [0.454, 2.089, 9.103], [5.562, 2.706, 5.59], [7.978, 4.9, 13.172], [8.28, 10.356, 7.32], [7.774, 1.328, 11.841], [6.818, 10.139, 8.003], [4.544, 0.043, 5.2], [9.601, 1.182, 15.046], [4.551, 4.612, 11.608], [5.476, 0.494, 11.254], [9.612, 9.158, 9.571], [5.759, 1.071, 5.754], [3.595, 9.379, 7.351], [4.952, 8.837, 12.487], [7.512, 5.085, 8.943], [9.48, 6.137, 6.973], [3.393, 3.661, 11.013], [8.721, 3.647, 7.324], [3.735, 7.748, 5.342], [1.665, 8.973, 9.616], [0.486, 8.895, 5.717], [9.659, 2.434, 9.964], [8.442, 8.831, 12.124], [1.92, 6.02, 6.521], [4.563, 8.34, 8.155], [7.161, 6.625, 16.408], [1.916, 9.595, 5.272], [5.401, 5.025, 10.293], [0.292, 7.362, 5.147], [4.527, 9.648, 11.146], [6.284, 7.236, 15.23], [8.717, 0.44, 5.848], [3.476, 9.358, 5.722], [0.119, 4.393, 5.565], [10.071, 3.192, 6.559], [1.318, 5.595, 15.034], [9.642, 1.796, 5.847], [0.574, 0.648, 8.347], [3.074, 10.353, 11.278], [9.45, 2.052, 16.427], [5.64, 0.382, 14.935], [8.234, 5.179, 7.461], [0.379, 9.75, 11.744], [5.866, 0.78, 7.35], [6.697, 5.344, 22.108], [10.225, 5.117, 20.05], [4.948, 6.458, 21.817], [6.962, 6.232, 18.301], [6.696, 3.971, 23.58], [4.788, 3.956, 19.473], [1.45, 2.681, 23.208], [6.373, 7.982, 19.082], [3.199, 3.972, 23.579], [6.677, -0.151, 20.03], [8.448, 7.931, 23.204], [3.219, 1.373, 18.232], [1.451, 9.186, 21.622], [1.78, 10.151, 17.753], [8.642, 3.853, 19.6], [1.354, 2.23, 17.999], [3.197, 5.344, 22.106], [3.197, 9.221, 23.58], [10.198, 0.098, 22.104], [10.198, 3.974, 23.581], [3.198, 1.531, 23.635], [6.698, 6.781, 23.633], [1.617, 9.126, 19.467], [1.449, 3.935, 21.624], [10.085, 6.31, 17.418], [1.203, 5.105, 17.926], [6.753, 4.858, 19.946], [3.128, 2.742, 19.732], [3.358, 8.048, 19.31], [8.446, 3.936, 21.625], [8.448, 2.68, 23.208], [0.95, 7.788, 18.11], [10.198, 1.533, 23.632], [3.197, 6.78, 23.631], [4.948, 1.209, 21.818], [10.198, 6.784, 23.632], [8.178, 0.57, 14.756], [5.036, 2.487, 18.159], [4.922, 8.016, 15.679], [8.446, 9.185, 21.62], [7.25, 8.125, 14.331], [0.327, 0.154, 15.388], [5.727, 5.98, 14.3], [3.177, 0.018, 19.956], [8.447, 6.46, 21.817], [3.136, 5.176, 19.915], [8.644, -0.249, 17.828], [4.232, 10.055, 15.843], [8.564, 4.973, 17.925], [5.08, 5.406, 18.056], [9.898, 1.31, 18.272], [6.698, 0.095, 22.108], [10.234, -0.341, 19.864], [3.325, 1.319, 16.19], [10.197, 9.224, 23.574], [1.449, 7.931, 23.204], [4.948, 9.182, 21.623], [1.449, 1.212, 21.817], [8.283, 9.186, 19.39], [1.37, 3.791, 19.476], [4.949, 3.933, 21.622], [6.699, 1.531, 23.634], [6.698, 9.222, 23.579], [4.948, 7.928, 23.206], [10.297, 5.368, 15.57], [8.448, 1.212, 21.816], [3.198, 0.095, 22.108], [1.064, 8.955, 16.181], [1.448, 6.461, 21.816], [4.971, 9.304, 19.528], [10.197, 5.346, 22.108], [4.949, 2.68, 23.206], [6.658, 3.56, 15.105], [1.85, 2.238, 14.806], [9.98, 7.844, 15.895], [6.886, 1.837, 16.518], [1.139, 6.246, 13.539], [3.049, 6.373, 17.894], [2.624, 9.266, 14.926], [8.095, 2.238, 18.615], [9.186, 6.931, 13.701], [6.899, 10.092, 13.211], [2.427, 1.962, 12.789], [3.719, 5.855, 12.173], [8.771, 7.385, 18.676], [2.081, 6.865, 15.824], [1.56, 5.98, 11.357], [9.199, 3.056, 12.05], [4.706, -0.258, 17.784], [3.559, 7.43, 13.729], [2.29, 4.342, 15.069], [10.235, 2.585, 19.837]]}, "notes_on_the_results": {"known_limit": "Where our DFT code holds a lanthanide's 4f shell in the core, it uses pslibrary's PAW files with an added f projector. That projector was set by agreement with VASP, so a repeat in VASP isn't wholly independent. "}, "run_times": ["melt and quench of 2 cells with the learned potential PET-MAD, 64 runs (164 atoms): 2,054 to 5,279 s each on 4 vCPUs (AMD EPYC, Intel Xeon).", "r²SCAN relaxation in VASP, 128 runs (164 atoms): 1,186 to 5,922 s each on 16 vCPUs (AMD EPYC, Intel Xeon).", "HSE06 single point in VASP, 4 runs (164 atoms): 1,214 to 2,394 s each on 16 vCPUs (AMD EPYC)."]}